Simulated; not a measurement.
{"formula": "Nb5Ge3", "space_group": "I4/mcm", "property": "relaxed structure and formation energy", "method": {"name": "r²SCAN", "program": "dft", "known_error": "On alloys and other crystals with few anions or none in our tests, it missed measured formation enthalpies by 0.05 eV per atom and volumes by 1.5% on average."}, "notes": ["A learned potential took the relaxation's first steps, and DFT finished it. No distortion of lower symmetry was looked for, except any that an order of spins or orbitals brings, so the crystal may be unstable against one.", "The hull is built from a list of measured and predicted phases of these elements, in the same method. Most of those were relaxed by a learned potential and then loosely by DFT, which in a few left the potential's cell as it was.", "In our tests the cohesive energies of 22 transition metals missed by 0.4 eV per atom on average, and a compound carries its elements' errors in proportion.", "The states at the Fermi level are averaged over about 0.1 eV.", "A label such as Nb1 counts that element's sites, in the structure's order.", "The formation energy is relative to bcc Nb and diamond Ge.", "The relaxed crystal is itself among the listed phases, one from the Materials Project."], "structure": {"cell": {"a": 10.188, "c": 5.138}, "sites": [["Nb", "4b", 0, 0.5, 0.25], ["Nb", "16k", 0.0758, 0.2222, 0], ["Ge", "4a", 0, 0, 0.25], ["Ge", "8h", 0.1654, 0.6654, 0]], "relaxed_in": "r²SCAN", "before_relaxation": {"source": "a calculated one from the Materials Project", "space_group": "I4/mcm", "cell": {"a": 10.213, "c": 5.162}, "sites": [["Nb", "4b", 0, 0.5, 0.25], ["Nb", "16k", 0.0757, 0.2223, 0], ["Ge", "4a", 0, 0, 0.25], ["Ge", "8h", 0.1652, 0.6652, 0]]}}, "values": {"formation_energy_eV_per_atom": -0.542, "energy_above_hull_meV_per_atom": 13, "cohesive_energy_eV_per_atom": 6.02, "band_gap_eV": 0.0, "states_at_fermi_level_per_eV_per_atom": 0.45, "unenhanced_sommerfeld_coefficient_mJ_per_K2_per_mol_of_atoms": 1.06, "density_g_per_cm3": 8.5, "volume_Å3_per_atom": 16.67, "magnetic_order": "none", "dimensions_of_bonding": 3, "is_polar": false, "nearest_neighbours_Å": {"Ge–Ge": 2.57, "Nb–Nb": 2.57, "Nb–Ge": 2.7}, "neighbours": {"Nb1": "10 Nb (2 at 2.57 and 8 at 3.20 Å) and 4 Ge at 2.71 Å", "Nb2": "6 Ge at 2.70 to 2.96 Å and 9 Nb at 2.91 to 3.38 Å", "Ge1": "2 Ge at 2.57 Å and 8 Nb at 2.72 Å", "Ge2": "10 Nb (2 at 2.70, 4 at 2.71 and 4 at 2.96 Å)"}, "lowest_mixture_of_other_formulas": [{"formula": "Nb10Ge7", "space_group": "P-3m1", "share_of_atoms": 0.531, "formation_energy_eV_per_atom": -0.522, "structure_is_from": "the Materials Project"}, {"formula": "Nb2Ge", "space_group": "Pnma", "share_of_atoms": 0.469, "formation_energy_eV_per_atom": -0.511, "structure_is_from": "Alexandria"}], "energy_above_that_mixture_meV_per_atom": -25}, "measured": ["The measured melting point is 2433 K, by differential thermal analysis (Rudometkina et al., Journal of the Less-Common Metals, 1989).", "Measured: band gap 0 eV (a metal, no gap).", "Measured: density 8.55 g/cm³ (W5Si3 type, X-ray density)."], "notes_on_the_results": {"notes": ["The crystal lies 13 meV per atom above another structure of this formula, one from Alexandria in space group I4/mcm too but with its atoms arranged differently. That structure has a formation energy of −0.555 eV per atom and 16.8 Å³ per atom, and is listed with 16 atoms in its primitive cell. On its own mesh of k-points, that structure's gap is zero in r²SCAN.", "No lower state came from starting with parallel spins."]}, "run_times": {"relaxation_and_ground_state": ["r²SCAN single point, 5 runs (16 atoms): from 15 s (160 k-points, light settings) to 79 s (160 k-points, spin-polarised, light settings) on 4 vCPUs (Intel Xeon), summing to 3.3 min.", "r²SCAN relaxation (16 atoms, 160 k-points, 5 steps): 38 s on 16 vCPUs (AMD EPYC).", "r²SCAN single point with band energies (16 atoms, 160 k-points, bands at 129 k-points): 29 s on 16 vCPUs (AMD EPYC).", "Together these used 31 vCPU-minutes."]}}